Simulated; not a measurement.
{"material": "amorphous SiO₂/largely crystalline HfO₂ with an oxide layer of 75% Al and 25% Po", "family": "dipole layers between amorphous silica and largely crystalline hafnia", "design": {"dopant": "Po", "codopant": "Al", "share": 75}, "added_cations_1e14_per_cm2": {"Al": 5.44, "Po": 1.81}, "method": "Learned potentials made this structure. NEP89 quenched the two films, and PET-MAD relaxed them, and then, with every mass set to 25 u, melted the middle of the stack at 5000 K, held it at 3200 K for 4.5 ps, cooled it to 1400 K in 9 ps and then to 100 K, and relaxed it. r²SCAN at 500 eV (PAW, Γ point, dipole correction) then relaxed it for up to 12 steps, towards 0.12 eV/Å. Atoms tagged 0 stayed where the potentials put them, and those tagged 2 moved as one body. The undoped stacks' and crystalline oxides' values were calculated beforehand in the DFT code, with the same PAW files. A threshold shift is the vacuum step of a blank, which is the same stack with a layer of HfO₂, less this stack's.", "check_against_measurements": "This method missed its check: for six elements, differences between mean shifts were 0.32 V off, where 0.25 was allowed and predicting no change gives 0.44. That supports a large change's direction, and not its size. The other quantities are unchecked. Measured with Al alone, in other stacks: +40 mV for each 10¹⁴/cm² (Suarez-Segovia et al., IEEE Electron Device Letters), and +0.12 V for 0.56 nm of its oxide (Zheng et al., IEEE Transactions on Electron Devices, 2022). No measured shift was compared for Po.", "limits": "There is no silicon channel, gate metal or fixed charge, and the layer was put at the interface by hand. The potentials have no explicit long-range electrostatics. PET-MAD's energies favour large dipoles more than r²SCAN's do, so it probably exaggerates differences between layers. The slab's free faces can set its gap. The melt's height is fixed by an assumed volume for each oxide, which the added thickness mostly repeats.", "note": "This is one small glass. Its step scatters from glass to glass by 0.6 to 1.2 V, depending on the layer, so only the mean of many is a prediction. A state's shares are as the DFT code divides it among the atoms, and another division would give other shares.", "zero_of_the_shifts": "The blank only adds HfO₂ to HfO₂, which should shift nothing, yet its vacuum step lies 0.26 ± 0.05 V from that of the stack with no layer, for an unknown cause. So the zero of these shifts is unsure by about that much, and those from the blank were mostly more negative than the measured ones.", "threshold_shift_of_all_cells_V": {"mean": -0.368, "standard_error": 0.079, "cells": 126, "mean_from_the_stack_with_no_layer": -0.106}, "r2SCAN": {"vacuum_step_hafnia_less_silica_eV": -2.284, "slab_gap_eV": 3.563, "highest_filled_state_shares": {"O": 0.94, "Si": 0.04, "Hf": 0.0, "Po": 0.0, "Al": 0.02}, "lowest_empty_state_shares": {"O": 0.48, "Si": 0.02, "Hf": 0.04, "Po": 0.45, "Al": 0.01}, "threshold_shift_V": 0.281, "largest_force_left_eV_per_angstrom": 0.114, "dopants": {"Al": {"effective_coordination_number": 4.05, "oxygen_bond_angstrom": 1.778, "share_of_its_oxygens_on_Si": 0.53, "share_of_its_oxygens_on_Hf": 0.32}, "Po": {"effective_coordination_number": 3.15, "oxygen_bond_angstrom": 2.041, "share_of_its_oxygens_on_Si": 0.5, "share_of_its_oxygens_on_Hf": 0.17}}, "Si_O_Si_bridges": 41, "oxygens_on_one_Si": 14, "O_O_bonds": 0}, "structure_from_the_learned_potentials": {"cell_angstrom": [10.5, 10.5, 30.0], "elements": "O O Si O Si Si Si O O O O Si O O O O O O O Si O Si O Si O Si Si O O Si O Si O O O O O Si O O Si O Si Si O O Si O O O O Si Si O O O Si O Si O O O O O O O O Si O Si Si O Hf O O Hf O Hf O O Hf O Hf O O O O O Hf Hf O O Hf O O O O Hf O O Hf O O O O O O O Hf Hf O O O O Hf O Hf O Hf Hf O O Hf Hf Hf O O Hf O O Hf O Hf O O O O Hf O Hf O O O O Po Al Al Al Al O O O O O O Al Po O O Al O O O O O", "tags": "011100011011011010010101011011011011110001000101111110110001100010011101221111111222212112211211212112111122122121222221122211212222211122112121111111111111111111111", "positions_angstrom": [[1.367, 3.552, 9.526], [1.367, 3.363, 12.192], [6.766, 5.029, 10.098], [2.941, 5.536, 14.848], [2.68, 0.043, 7.731], [1.785, 3.06, 8.029], [7.221, 2.867, 6.414], [5.28, 7.83, 13.147], [6.42, 9.628, 11.817], [1.906, 1.447, 7.962], [7.751, 1.314, 11.125], [4.964, 9.134, 12.259], [5.672, 4.278, 9.118], [0.188, 9.34, 15.156], [2.329, 7.877, 13.94], [3.459, 10.0, 9.077], [3.935, 2.256, 13.802], [0.466, 3.497, 7.104], [2.461, 7.602, 9.056], [1.431, 1.639, 16.227], [6.526, 1.433, 6.013], [0.123, 0.055, 14.068], [8.234, 2.994, 7.767], [7.628, 10.23, 10.968], [9.153, 5.465, 7.037], [2.434, 6.312, 13.497], [8.269, 3.761, 13.863], [6.089, 9.77, 7.247], [9.081, 9.704, 11.359], [6.868, 2.516, 11.682], [8.081, 5.749, 9.355], [0.089, 10.225, 11.084], [0.372, 1.285, 10.642], [5.876, 3.805, 6.627], [9.133, 0.602, 14.14], [0.703, 10.118, 12.602], [0.991, 5.77, 12.983], [1.476, 2.478, 10.858], [10.291, 7.312, 8.35], [7.688, 7.738, 7.825], [4.943, 3.433, 7.938], [8.859, 8.562, 17.126], [8.811, 6.591, 8.158], [9.366, 3.856, 6.884], [3.839, 0.305, 6.583], [3.905, 8.551, 11.178], [5.399, 0.698, 6.979], [2.88, 1.702, 11.231], [5.42, 5.487, 14.003], [3.527, 6.057, 12.318], [1.229, 1.088, 14.698], [0.473, 4.244, 13.188], [5.131, 6.254, 12.633], [5.242, 8.067, 9.037], [5.983, 5.938, 11.248], [0.62, 3.988, 14.803], [3.756, 8.474, 9.608], [8.5, 3.417, 5.495], [6.584, 8.789, 8.414], [5.322, 2.091, 11.537], [9.497, 3.752, 12.805], [1.533, 9.385, 7.434], [3.312, 3.668, 7.728], [7.314, 9.8, 9.463], [7.08, 2.871, 13.245], [0.505, 9.265, 9.827], [5.182, 1.82, 8.17], [10.174, 8.174, 16.189], [7.4, 3.796, 10.889], [4.05, 1.509, 12.354], [1.046, 8.33, 8.613], [4.209, 10.446, 12.83], [8.432, 9.567, 22.971], [4.934, 0.502, 24.498], [6.893, 6.714, 18.576], [1.647, 10.458, 19.138], [1.552, 9.322, 20.861], [4.823, 5.196, 18.81], [8.291, 9.314, 20.748], [6.635, 9.18, 18.48], [10.16, 2.86, 20.42], [10.179, 5.435, 22.689], [1.427, 4.316, 22.975], [3.182, 0.179, 22.686], [3.18, 5.426, 22.68], [10.236, 9.717, 19.078], [10.182, 0.184, 22.678], [6.716, 4.126, 18.93], [1.38, 5.442, 18.996], [6.682, 6.902, 24.071], [1.43, 0.501, 24.499], [5.026, 6.645, 20.427], [4.878, 10.403, 18.715], [1.427, 2.943, 24.449], [3.136, 3.982, 18.836], [10.096, 4.074, 18.905], [4.927, 2.944, 24.453], [8.466, 5.382, 19.053], [3.179, 2.9, 22.493], [4.275, 7.7, 16.179], [6.804, 2.781, 20.359], [8.429, 5.754, 24.505], [3.215, 9.134, 18.748], [1.417, 4.138, 20.826], [1.418, 6.868, 20.569], [1.209, 1.649, 20.135], [10.18, 8.158, 22.492], [6.681, 8.156, 22.488], [6.679, 7.901, 20.377], [10.181, 6.905, 24.077], [4.931, 5.753, 24.494], [4.999, 9.253, 20.731], [10.182, 2.908, 22.491], [8.418, 4.078, 20.872], [3.182, 6.899, 24.068], [3.181, 8.152, 22.484], [10.182, 1.651, 24.073], [6.683, 0.183, 22.681], [6.682, 1.649, 24.076], [3.028, 2.807, 20.39], [8.662, 1.618, 20.065], [8.432, 0.501, 24.499], [1.431, 9.566, 22.97], [3.181, 1.649, 24.077], [10.163, 8.011, 20.35], [4.917, 3.684, 20.764], [8.43, 8.196, 24.444], [3.248, 7.812, 20.331], [4.93, 8.194, 24.442], [8.433, 2.943, 24.446], [4.93, 4.311, 22.974], [6.682, 5.431, 22.683], [8.431, 4.318, 22.976], [1.063, 4.931, 17.052], [6.488, 1.02, 15.01], [8.414, 6.785, 20.627], [1.433, 8.195, 24.443], [4.932, 9.565, 22.97], [3.542, 1.07, 19.619], [8.324, 0.035, 18.827], [1.433, 5.754, 24.5], [8.305, 0.836, 17.11], [6.676, 2.904, 22.495], [10.148, 6.64, 18.84], [2.677, 8.81, 15.748], [10.023, 3.922, 16.476], [8.26, 6.1, 15.541], [7.211, 7.934, 17.323], [5.13, 6.235, 15.572], [7.957, 5.275, 14.105], [1.158, 7.938, 16.923], [6.792, 7.034, 15.904], [8.634, 3.041, 15.304], [4.596, 0.615, 16.887], [6.346, 1.105, 19.391], [2.1, 4.375, 15.784], [4.998, 2.204, 15.604], [8.702, 5.087, 16.951], [9.73, 6.952, 15.295], [8.184, 1.287, 15.431], [2.68, 2.73, 16.149], [1.804, 0.391, 17.184], [0.161, 2.336, 16.892], [4.941, 5.076, 16.878], [3.15, 6.46, 18.768]]}, "structure_after_r2SCAN": {"cell_angstrom": [10.5, 10.5, 30.0], "elements": "O O Si O Si Si Si O O O O Si O O O O O O O Si O Si O Si O Si Si O O Si O Si O O O O O Si O O Si O Si Si O O Si O O O O Si Si O O O Si O Si O O O O O O O O Si O Si Si O Hf O O Hf O Hf O O Hf O Hf O O O O O Hf Hf O O Hf O O O O Hf O O Hf O O O O O O O Hf Hf O O O O Hf O Hf O Hf Hf O O Hf Hf Hf O O Hf O O Hf O Hf O O O O Hf O Hf O O O O Po Al Al Al Al O O O O O O Al Po O O Al O O O O O", "tags": "011100011011011010010101011011011011110001000101111110110001100010011101221111111222212112211211212112111122122121222221122211212222211122112121111111111111111111111", "positions_angstrom": [[1.367, 3.552, 9.526], [1.394, 3.351, 12.165], [6.773, 5.028, 10.079], [2.922, 5.566, 14.75], [2.68, 0.043, 7.731], [1.785, 3.06, 8.029], [7.221, 2.867, 6.414], [5.279, 7.812, 13.14], [6.456, 9.603, 11.841], [1.906, 1.447, 7.962], [7.765, 1.301, 11.112], [4.985, 9.124, 12.252], [5.672, 4.278, 9.118], [0.182, 9.376, 15.1], [2.327, 7.902, 13.848], [3.459, 10.0, 9.077], [3.972, 2.261, 13.74], [0.466, 3.497, 7.104], [2.461, 7.602, 9.056], [1.468, 1.661, 16.126], [6.526, 1.433, 6.013], [0.159, 0.073, 13.998], [8.234, 2.994, 7.767], [7.64, 10.218, 10.964], [9.153, 5.465, 7.037], [2.426, 6.337, 13.396], [8.273, 3.781, 13.754], [6.089, 9.77, 7.247], [9.09, 9.693, 11.36], [6.858, 2.499, 11.626], [8.081, 5.749, 9.355], [0.09, 10.226, 11.063], [0.356, 1.29, 10.627], [5.876, 3.805, 6.627], [9.189, 0.67, 14.033], [0.745, 10.098, 12.554], [0.988, 5.795, 12.86], [1.479, 2.463, 10.832], [10.291, 7.312, 8.35], [7.688, 7.738, 7.825], [4.943, 3.433, 7.938], [8.871, 8.54, 17.039], [8.811, 6.591, 8.158], [9.366, 3.856, 6.884], [3.839, 0.305, 6.583], [3.915, 8.56, 11.176], [5.399, 0.698, 6.979], [2.871, 1.667, 11.199], [5.409, 5.447, 13.944], [3.538, 6.071, 12.239], [1.299, 1.079, 14.607], [0.471, 4.272, 13.086], [5.135, 6.245, 12.588], [5.242, 8.067, 9.037], [6.006, 5.947, 11.222], [0.611, 4.028, 14.702], [3.756, 8.474, 9.608], [8.5, 3.417, 5.495], [6.584, 8.789, 8.414], [5.322, 2.054, 11.466], [9.498, 3.78, 12.695], [1.533, 9.385, 7.434], [3.312, 3.668, 7.728], [7.314, 9.8, 9.463], [7.061, 2.889, 13.185], [0.505, 9.265, 9.827], [5.182, 1.82, 8.17], [10.189, 8.179, 16.092], [7.399, 3.779, 10.845], [4.056, 1.486, 12.303], [1.046, 8.33, 8.613], [4.234, 10.438, 12.829], [8.455, 9.516, 22.848], [4.957, 0.451, 24.375], [6.915, 6.704, 18.459], [1.672, 10.437, 19.025], [1.582, 9.29, 20.738], [4.839, 5.163, 18.716], [8.308, 9.287, 20.624], [6.644, 9.168, 18.356], [10.178, 2.839, 20.298], [10.203, 5.384, 22.566], [1.451, 4.265, 22.852], [3.205, 0.128, 22.563], [3.204, 5.375, 22.557], [10.262, 9.704, 18.975], [10.205, 0.133, 22.555], [6.743, 4.097, 18.805], [1.396, 5.423, 18.891], [6.705, 6.851, 23.948], [1.453, 0.45, 24.376], [5.055, 6.613, 20.315], [4.895, 10.389, 18.582], [1.45, 2.892, 24.326], [3.156, 3.945, 18.716], [10.116, 4.062, 18.789], [4.95, 2.893, 24.33], [8.487, 5.367, 18.935], [3.203, 2.849, 22.37], [4.278, 7.695, 16.093], [6.83, 2.754, 20.231], [8.452, 5.704, 24.382], [3.24, 9.108, 18.617], [1.437, 4.107, 20.709], [1.437, 6.842, 20.45], [1.226, 1.638, 19.987], [10.204, 8.107, 22.369], [6.704, 8.105, 22.365], [6.697, 7.877, 20.258], [10.205, 6.854, 23.954], [4.954, 5.702, 24.371], [5.018, 9.221, 20.61], [10.205, 2.857, 22.368], [8.44, 4.05, 20.75], [3.205, 6.848, 23.945], [3.204, 8.101, 22.361], [10.206, 1.6, 23.95], [6.706, 0.132, 22.558], [6.705, 1.598, 23.953], [3.047, 2.774, 20.267], [8.686, 1.608, 19.905], [8.456, 0.45, 24.376], [1.454, 9.515, 22.847], [3.205, 1.598, 23.954], [10.181, 7.99, 20.227], [4.94, 3.662, 20.637], [8.454, 8.145, 24.321], [3.273, 7.79, 20.207], [4.954, 8.143, 24.319], [8.456, 2.892, 24.323], [4.954, 4.26, 22.851], [6.705, 5.38, 22.56], [8.455, 4.267, 22.853], [1.071, 4.943, 16.948], [6.516, 1.021, 14.941], [8.43, 6.755, 20.511], [1.456, 8.144, 24.32], [4.956, 9.514, 22.847], [3.563, 1.031, 19.519], [8.344, 0.01, 18.696], [1.456, 5.703, 24.377], [8.348, 0.828, 16.992], [6.699, 2.853, 22.372], [10.167, 6.629, 18.728], [2.687, 8.785, 15.651], [10.036, 3.938, 16.355], [8.28, 6.12, 15.415], [7.219, 7.927, 17.211], [5.138, 6.239, 15.493], [7.959, 5.298, 13.986], [1.176, 7.931, 16.816], [6.807, 7.035, 15.792], [8.634, 3.071, 15.203], [4.596, 0.643, 16.766], [6.361, 1.082, 19.269], [2.101, 4.395, 15.677], [5.037, 2.208, 15.5], [8.724, 5.106, 16.828], [9.748, 6.974, 15.173], [8.215, 1.309, 15.322], [2.698, 2.765, 16.048], [1.828, 0.41, 17.087], [0.172, 2.349, 16.752], [4.959, 5.058, 16.781], [3.175, 6.43, 18.666]]}, "run_times": ["melt and quench of 2 cells with the learned potential PET-MAD, 64 runs (165 atoms): 3,810 to 7,407 s each on 4 vCPUs (AMD EPYC).", "r²SCAN relaxation, 127 runs (165 atoms): 298 to 1,766 s each on 16 vCPUs (AMD EPYC, Intel Xeon).", "HSE06 single point, 4 runs (165 atoms): 636 to 881 s each on 16 vCPUs (AMD EPYC, Intel Xeon)."]}